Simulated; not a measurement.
{"formula": "Ca2PbCuF8", "space_group": "P-1", "property": "relaxed structure and formation energy", "method": {"name": "r²SCAN", "program": "dft", "known_error": "On oxides and halides in our tests, it missed measured formation enthalpies by 0.07 eV per atom and volumes by 1% on average. Its competing phases and elements may have used any of our builds. Put on one zero, their energies agreed within 0.13 meV per atom in nine of ten, but about one magnetic run in fifty ended in another state."}, "notes": ["The values with spin–orbit coupling rest on a further run, with no atom moved and the spins started along c. All the others leave it out. In our tests on four compounds of Pb, formation energies lay 0.12 eV per atom below measured enthalpies on average without the coupling, and 0.03 below with it.", "The hull is built from a list of measured and predicted phases of these elements, in the same method. Most of those were relaxed by a learned potential and then loosely by DFT, which in a few left the potential's cell as it was.", "In our tests the cohesive energies of 22 transition metals missed by 0.4 eV per atom on average, and a compound carries its elements' errors in proportion.", "Without spin–orbit coupling, which lowers free atoms of Tl, Pb, Bi and Po, the cohesive energy is too high.", "A label such as F1 counts that element's sites, in the structure's order.", "The formation energy is relative to fcc Ca, fcc Pb, fcc Cu and F₂ molecules.", "Our list of phases has no other structure of this formula, so none was compared.", "r²SCAN can choose the wrong magnetic order, or give one to a crystal that really has none."], "caution": "Some of these results are doubtful; see the notes after them.", "structure": {"cell": {"a": 3.985, "b": 5.534, "c": 7.78, "alpha": 84.56, "beta": 88.69, "gamma": 84.61}, "sites": [["Ca", "2i", 0.4879, 0.4802, 0.2608], ["Pb", "1a", 0, 0, 0], ["Cu", "1b", 0, 0, 0.5], ["F", "2i", 0.0371, 0.3269, 0.7576], ["F", "2i", 0.0647, 0.1835, 0.288], ["F", "2i", 0.3928, 0.764, 0.4801], ["F", "2i", 0.5097, 0.7304, 0.9831]], "relaxed_in": "r²SCAN", "before_relaxation": {"source": "a calculated one from the Alexandria database", "space_group": "P-1", "cell": {"a": 4.175, "b": 5.576, "c": 7.805, "alpha": 85.99, "beta": 87.85, "gamma": 86.55}, "sites": [["Ca", "2i", 0.4548, 0.493, 0.2573], ["Pb", "1a", 0, 0, 0], ["Cu", "1b", 0, 0, 0.5], ["F", "2i", 0.0578, 0.3429, 0.7672], ["F", "2i", 0.1271, 0.1558, 0.2884], ["F", "2i", 0.3527, 0.747, 0.4935], ["F", "2i", 0.4824, 0.7348, 0.9851]]}}, "values": {"formation_energy_eV_per_atom": -3.168, "energy_above_hull_meV_per_atom": 64, "cohesive_energy_eV_per_atom": 4.66, "band_gap_eV": 1.91, "gap_is_direct": false, "least_direct_gap_eV": 1.99, "density_g_per_cm3": 4.91, "volume_Å3_per_atom": 14.17, "magnetic_order": "ferromagnetic", "kind_of_order_is_decided_in_this_method": false, "net_moment_μB_per_formula_unit": 1.0, "formation_energy_with_spin_orbit_eV_per_atom": -3.136, "band_gap_with_spin_orbit_eV": 1.88, "dimensions_of_bonding": 3, "is_polar": false, "nearest_neighbours_Å": {"Cu–F": 1.88, "Ca–F": 2.25, "Pb–F": 2.41}, "neighbours": {"Ca": "8 F at 2.25 to 2.70 Å [distorted CaF₈ cube]", "Pb": "8 F at 2.41 to 2.58 Å [PbF₈ cube]", "Cu": "4 F (2 at 1.88 and 2 at 1.96 Å) [CuF₄ square, angles 83 to 97°]", "F1": "2 Ca at 2.25 and 2.26 Å (124° apart) and 1 Pb at 2.50 Å", "F2": "1 Cu at 1.88 Å, 2 Ca at 2.45 and 2.70 Å and 1 Pb at 2.57 Å", "F3": "1 Cu at 1.96 Å and 2 Ca at 2.35 and 2.43 Å", "F4": "2 Ca at 2.32 and 2.46 Å and 2 Pb at 2.41 and 2.58 Å"}, "shortest_distances_of_other_pairs_Å": {"Ca–Cu": 3.59, "Ca–Ca": 3.75, "Ca–Pb": 3.77, "Pb–Cu": 3.89, "Pb–Pb": 3.98, "Cu–Cu": 3.98}, "lowest_mixture_of_other_formulas": [{"formula": "CaF2", "space_group": "Fm-3m", "share_of_atoms": 0.375, "formation_energy_eV_per_atom": -4.245, "structure_is_from": "the Materials Project"}, {"formula": "Pb2CuF6", "space_group": "P2_1/c", "share_of_atoms": 0.375, "formation_energy_eV_per_atom": -2.333, "structure_is_from": "our own calculations"}, {"formula": "CaCuF4", "space_group": "I4/mcm", "share_of_atoms": 0.25, "formation_energy_eV_per_atom": -3.06, "structure_is_from": "the Materials Project"}], "energy_above_that_mixture_meV_per_atom": 64}, "notes_on_the_results": {"notes": ["DFT reaches this structure both by itself and after a learned potential has taken the relaxation's first steps. No distortion of lower symmetry was looked for, except any that an order of spins or orbitals brings, so the crystal may be unstable against one.", "Another state ties with parallel spins, which are shown by convention.", "The lowest orders that were compared lie within 1 meV per magnetic atom of each other, so in this method the crystal would order only below about 10 K, if at all, unless other pairs of spins couple more strongly.", "Through its 8 F, Ca shares edges with 4 Ca, 4 Pb and 1 Cu, and corners with 2 Cu. Through its 8 F, Pb shares edges with 8 Ca and 2 Pb, and corners with 2 Cu. Through its 4 F, Cu shares edges with 2 Ca, and corners with 4 Ca and 2 Pb.", "The magnetic order is undecided, since the lowest states are too close to rank with confidence.", "The gap depends on the order: in r²SCAN and on the same k-points, another state, with opposed spins and no net moment, has a gap that is 0.05 eV wider.", "The band gap is indirect, from the zone-boundary point k = (0.5, 0.5, 0) to the zone-boundary point k = (0, 0, 0.5). Both edges of the gap belong to the minority spin. The least direct gap within one spin lies at the zone-boundary point k = (0.5, 0.5, 0). Here k is in the reciprocal axes of the conventional cell.", "Without a U, the gap in r²SCAN of a compound with moments on an open d shell can be several times too narrow."]}, "run_times": {"relaxation_and_ground_state": ["The learned potential PET-MAD, first guess at the structure, which DFT may not use (12 atoms): 13 s on 4 vCPUs (AMD EPYC).", "r²SCAN single point, 9 runs (12 atoms): from 6 s (36 k-points, light settings) to 19 s (60 k-points, spin-polarised) on 4 vCPUs (AMD EPYC), summing to 99 s.", "r²SCAN single point, 10 runs (spin-polarised): from 3 s (24 atoms, 20 k-points, light settings) to 18 s (12 atoms, 224 k-points) on 16 vCPUs, summing to 79 s.", "r²SCAN relaxation, 3 runs (12 atoms, spin-polarised): from 8 s (36 k-points, 5 steps) to 13 s (60 k-points, 5 steps) on 16 vCPUs, summing to 31 s.", "r²SCAN single point with band energies, 3 runs (12 atoms, 240 k-points, spin-polarised): from 10 s (bands at 45 k-points) to 14 s (bands at 215 k-points) on 16 vCPUs (AMD EPYC), summing to 37 s.", "r²SCAN single point with band energies (12 atoms, 36 k-points, bands at 16 k-points, spin-polarised): 8 s on 4 vCPUs (AMD EPYC).", "r²SCAN+SOC single point with band energies (12 atoms, 36 k-points, bands at 16 k-points): 14 s on 16 vCPUs (Intel Xeon).", "Together these used 51 vCPU-minutes."]}}